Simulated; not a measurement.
{"formula": "Mn5FeO12", "space_group": "C2/m", "property": "band gap and magnetic moments under pressure", "method": {"name": "r²SCAN+U+rVV10 (U = 1.7 eV on Mn and 2.5 eV on Fe), from cells of slightly less and more volume with the shape and atoms relaxed, at 0 K", "program": "dft", "known_error": "In our tests of r²SCAN on nine mostly stiff crystals without moments, the gap's dE/d ln V was on average 1.0 eV from the measured one and its dE/dP 7 meV per GPa, though a soft crystal's error per GPa can be many times that, and those tests say nothing of a magnet's slopes."}, "notes": ["Its molecules, chains or layers are only weakly bound to one another, so the modulus, and any slope per GPa, is rough.", "The remaining notes are on the crystal's structure and ground state.", "In our tests on oxides, the gap in r²SCAN with a U missed measured ones by 0.5 eV on average, and was about as often too wide as too narrow.", "r²SCAN+U+rVV10 can choose the wrong magnetic order, or give one to a crystal that really has none."], "caution": "Some of these results are doubtful; see the notes after them.", "structure": {"cell": {"a": 4.956, "b": 8.557, "c": 8.971, "beta": 79.42}, "sites": [["Mn", "2a", 0, 0, 0], ["Mn", "4g", 0, 0.3333, 0], ["Mn", "4h", 0, 0.1666, 0.5], ["Fe", "2d", 0, 0.5, 0.5], ["O", "4i", 0.1308, 0, 0.607], ["O", "4i", 0.2973, 0, 0.1075], ["O", "8j", 0.2026, 0.1667, 0.8924], ["O", "8j", 0.1306, 0.3349, 0.6073]], "relaxed_in": "r²SCAN+U+rVV10 (U = 1.7 eV on Mn and 2.5 eV on Fe)", "starting_structure": "a calculated one from the Materials Project"}, "values": {"gap_slope_with_pressure_meV_per_GPa": -6.9, "gap_slope_with_log_volume_eV": 0.3, "least_direct_gap_slope_with_log_volume_eV": null, "log_moment_slope_with_log_volume": 0.11, "hydrostatic_bulk_modulus_GPa": 44.3}, "ground_state": {"method": "r²SCAN+U+rVV10", "program": "dft", "energy_above_hull_meV_per_atom": 122, "band_gap_eV": 1.77, "magnetic_order": "ferromagnetic"}, "notes_on_the_results": {"notes": ["With 2% less and more volume (steps of 0.02 in ln V), and the shape and atoms relaxed, in the same magnetic order, the pressure changes by +1.01 and −0.77 GPa, which is a bulk modulus of 44.3 GPa. Each 1% of volume changes a by 0.05%, b by 0.06% and c by 0.86%, and the angles too.", "The r²SCAN+U+rVV10 gap changes by −6 meV when squeezed and by +6 meV when stretched, so dE/d ln V is 0.30 eV and dE/dP is −6.9 meV per GPa.", "The least direct gap is given no slope, since the cell folds the bands of a smaller one.", "The integral of the spin density's size, which is 1.04 μB per atom, changes by −0.23% when squeezed and by +0.22% when stretched, so d ln m/d ln V is 0.11. The net moment doesn't change.", "Its elastic constants didn't settle whether the structure is mechanically stable, and these results are for it with its symmetry kept.", "A slope of under 1 eV in the volume is within the method's error, so even its sign is unsure."]}, "run_times": {"this_property": ["r²SCAN+U+rVV10 relaxation in a fixed cell, 7 runs (18 atoms, 216 k-points, spin-polarised): from 25 s (1 step) to 3.0 min (4 steps) on 16 vCPUs (Intel Xeon), summing to 7.2 min.", "r²SCAN+U+rVV10 single point with band energies, 3 runs (18 atoms, 216 k-points, spin-polarised): from 23 s (bands at 83 k-points) to 39 s (bands at 58 k-points) on 16 vCPUs (Intel Xeon), summing to 99 s.", "Together these used 2.4 vCPU-hours."]}}